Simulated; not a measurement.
{"formula": "Li3Sc3USe8", "space_group": "R-3m", "property": "effective masses", "method": {"name": "r²SCAN without spin–orbit coupling or phonons, as the bare bands' conductivity masses, averaged over each edge's carriers at 300 K", "program": "The DFT code and BoltzTraP2 26.3.1", "known_error": "We have no test on magnets or on f bands, whose masses depend strongly on the functional."}, "notes": ["A carrier's mass is the harmonic mean over directions.", "The distance to the next band is the least at one k-point, among the states within 0.1 eV of the edge.", "The masses are averaged over magnetic domains.", "The moments are held in their order, which a real crystal may have lost at 300 K. Another order, even of nearly the same energy, can halve or double a heavy mass.", "Values are capped at 50 mₑ. A heavier mass is only rough, and the interpolation's noise can make it far too light.", "In reality an actinide's 5f bands are much changed by spin–orbit coupling and by correlation, which are left out, so the figures for any edge that is made of them are only a rough guide.", "The remaining notes are on the crystal's structure and ground state.", "A partly filled 5f shell has several states in r²SCAN, and a calculation can end in one that is up to 0.1 eV per atom above the lowest, with another gap and another ranking of the magnetic orders.", "The ground state's moments on uranium are the spins alone, without the orbital moments that spin–orbit coupling brings. The real moments on uranium, and their order, may be quite different, or they may vanish.", "r²SCAN puts the filled 5f levels of uranium too high and the empty ones too low, so the real gap may be much wider than r²SCAN's.", "r²SCAN can choose the wrong magnetic order, or give one to a crystal that really has none."], "caution": "Some of these results are doubtful; see the notes after them.", "structure": {"cell": {"a": 7.846, "c": 19.266}, "sites": [["Li", "9d", 0.5, 0, 0.5], ["Sc", "9e", 0.5, 0, 0], ["U", "3a", 0, 0, 0], ["Se", "6c", 0, 0, 0.2533], ["Se", "18h", 0.1607, 0.8393, 0.5857]], "relaxed_in": "r²SCAN", "starting_structure": "a calculated one from the Alexandria database"}, "values": {"electron_mass_mₑ": 2.7, "electron_masses_by_direction_mₑ": {"in the ab plane": 1.8, "along c": "over 50"}, "electron_density_of_states_mass_mₑ": 3.8, "effective_density_of_conduction_states_at_300_K_per_cm3": 1.9e+20, "distance_to_the_next_conduction_band_of_its_spin_eV": 0.29, "hole_mass_mₑ": 0.91, "hole_masses_by_direction_mₑ": {"in the ab plane": 0.61, "along c": "over 50"}, "hole_density_of_states_mass_mₑ": 1.5, "effective_density_of_valence_states_at_300_K_per_cm3": 4.6e+19, "distance_to_the_next_valence_band_of_its_spin_eV": 0.5}, "ground_state": {"method": "r²SCAN", "program": "dft", "energy_above_hull_meV_per_atom": 29, "magnetic_order": "antiferromagnetic", "kind_of_order_is_decided_in_this_method": false}, "notes_on_the_results": {"notes": ["Electrons: 1.82 mₑ in the ab plane and 460 along c, with a harmonic mean of 2.73. Their density-of-states mass, with all bands and valleys, is 3.80 mₑ. At the edge's own wavevector, the next band of its spin lies 0.43 eV higher. Among the states within 0.1 eV of the edge, that vertical distance falls to about 0.29 eV.", "Holes: 0.61 mₑ in the ab plane and 4200 along c, with a harmonic mean of 0.91. Their density-of-states mass, with all bands and valleys, is 1.49 mₑ. At the edge's own wavevector, the next band of its spin lies 0.60 eV lower. Among the states within 0.1 eV of the edge, that vertical distance falls to about 0.50 eV.", "HSE06 puts a band edge in another valley, so the masses may differ from these.", "The gap of these bands, 0.25 eV, is well under HSE06's, 1.83, so their edges may be other states than the real ones, or have other shapes.", "The magnetic cell is twice as large as the crystal's primitive cell. That folds the bands, so the next band can be the same one, brought from another wavevector.", "The remaining notes are on the crystal's structure and ground state.", "The magnetic order is undecided, since the lowest states are too close to rank with confidence.", "A distortion to a lower symmetry strains the crystal by up to 0.3%, which is averaged out in the structure that is given.", "The ground state's band edges weren't searched for again with spin–orbit coupling, so its gap with that may be too wide."]}, "run_times": {"this_property": ["r²SCAN single point with band energies, 6 runs (30 atoms, 64 k-points, spin-polarised): from 46 s (bands at 1 k-point) to 11 min (bands at 320 k-points) on 16 vCPUs (Intel Xeon), summing to 25 min.", "BoltzTraP2, band interpolation and Boltzmann transport (30 atoms, 8 bands, 322 irreducible k-points): 4 s on 4 vCPUs (Intel Xeon).", "Together these used 6.6 vCPU-hours."]}}